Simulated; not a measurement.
{"formula": "Ni5O6", "space_group": "C2/m", "property": "lattice thermal conductivity", "of": {"temperature_K": 600}, "method": {"name": "the phonons' Boltzmann equation with three-phonon, four-phonon and isotope scattering but none by spins, and wave-like tunnelling between branches, on forces from r²SCAN+U", "program": "The DFT code, phono3py 4.13 and FourPhonon 1.3, with our own scripts for the force constants", "known_error": "In our test of r²SCAN near 300 K on 44 crystals that are bonded in three dimensions, it lay typically 13% above single crystals' measured values and 50% above polycrystals', and one in ten was off by a factor of 2. None of those was a metal or a magnet, or held hydrogen."}, "notes": ["The conductivity is a mean over directions, for the perfect lattice as it is at 0 K, whether or not that survives to this temperature.", "The force constants were fitted to the forces in 128 randomly displaced supercells, with Born charges found by perturbation theory with PBEsol+U, on the crystal as relaxed in that, with a U of 6.2 eV on Ni.", "The strongest bonds set the cubic forces' share, which says little of a loosely held atom.", "The carriers' medians are weighted by the heat that each mode carries, and that of the free path needn't be the product of the other two. These medians follow whichever modes still carry the heat, so more scattering can raise them.", "Branches are counted from the lowest at each wavevector.", "The phonons' mesh has 810 wavevectors, and a listed mode's share of the heat is that of all its equivalent wavevectors together. The modes nearest Γ also stand for the longer waves that the mesh misses, so their shares, and those of the lowest frequencies, depend on the mesh.", "Tunnelling between branches is in the conductivity, and is left out of the shares of the heat and of the medians.", "The grains' walls are taken to scatter every phonon. The values by axis within one grain have the bulk crystal's tunnelling.", "An element's sites are numbered in the order in which the structure lists them.", "The heat capacity and the diffusivity too are the vibrations' alone.", "Wavevectors q are in the reciprocal axes of the conventional cell.", "The remaining notes are on the crystal's structure and ground state.", "In our tests on oxides of divalent Mn or Ni, the gap in r²SCAN with a U was mostly too narrow, by up to 1.8 eV.", "r²SCAN+U can choose the wrong magnetic order, or give one to a crystal that really has none."], "caution": "The crystal's structure or ground state is in some doubt; see the notes after the results.", "structure": {"cell": {"a": 5.126, "b": 8.653, "c": 5.108, "beta": 111.01}, "sites": [["Ni", "2a", 0, 0, 0], ["Ni", "4g", 0, 0.3393, 0], ["Ni", "4h", 0, 0.1694, 0.5], ["O", "4i", 0.2571, 0, 0.7788], ["O", "8j", 0.2215, 0.1848, 0.2335]], "relaxed_in": "r²SCAN+U (U = 2.4 eV on Ni)", "starting_structure": "a calculated one from the Materials Project"}, "values": {"conductivity_W_per_m_K": 5.6, "conductivity_by_axis_W_per_m_K": {"a": 5.6, "b": 5.7, "c": 5.5}, "isotopically_pure_conductivity_W_per_m_K": 5.6, "conductivity_in_100_nm_grains_W_per_m_K": 4.3, "conductivity_by_axis_within_one_100_nm_grain_W_per_m_K": {"a": 4.3, "b": 4.5, "c": 3.9}, "frequency_below_which_heat_is_carried_in_100_nm_grains_cm-1": {"50%": 105, "90%": 246}, "percent_of_heat_by_the_lowest_three_branches_in_100_nm_grains": 78, "lattice_thermal_diffusivity_mm2_per_s": 1.4, "isochoric_heat_capacity_MJ_per_m3_K": 4.03, "heat_carriers": {"median_free_path_nm": 20, "median_speed_km_per_s": 3.6, "median_lifetime_ps": 4.8, "percent_of_heat_capacity_that_carries_half_the_heat": 0.77}, "frequency_below_which_heat_is_carried_cm-1": {"50%": 88, "90%": 220}, "percent_of_heat_by_frequency_cm-1": {"0 to 50": 20, "50 to 100": 36, "100 to 150": 25, "150 to 200": 7, "200 to 250": 5, "250 to 300": 3, "over 300": 4}, "percent_of_heat_by_branch": {"1": 35, "2": 24, "3": 24, "4": 1, "5": 1, "6": 1, "7 to 33": 12}, "modes_that_carry_the_most_heat": [{"branch": 2, "at": "q = (1/9, 0, −1/9)", "equivalent_wavevectors": 2, "frequency_cm-1": 32, "speed_km_per_s": 3.7, "lifetime_ps": 67, "percent_of_heat": 3.2}, {"branch": 1, "at": "q = (1/9, 0, −1/9)", "equivalent_wavevectors": 2, "frequency_cm-1": 32, "speed_km_per_s": 3.6, "lifetime_ps": 68, "percent_of_heat": 3.0}, {"branch": 3, "at": "q = (0, 0, 1/9)", "equivalent_wavevectors": 2, "frequency_cm-1": 52, "speed_km_per_s": 6.7, "lifetime_ps": 19, "percent_of_heat": 3.0}, {"branch": 2, "at": "q = (0, 1/5, 1/9)", "equivalent_wavevectors": 4, "frequency_cm-1": 43, "speed_km_per_s": 3.8, "lifetime_ps": 32, "percent_of_heat": 2.9}, {"branch": 1, "at": "q = (0, 1/5, 0)", "equivalent_wavevectors": 2, "frequency_cm-1": 26, "speed_km_per_s": 3.4, "lifetime_ps": 59, "percent_of_heat": 2.5}, {"branch": 3, "at": "q = (1/9, 0, 0)", "equivalent_wavevectors": 2, "frequency_cm-1": 52, "speed_km_per_s": 6.6, "lifetime_ps": 15, "percent_of_heat": 2.2}, {"branch": 3, "at": "q = (0, 1/5, 0)", "equivalent_wavevectors": 2, "frequency_cm-1": 55, "speed_km_per_s": 7.0, "lifetime_ps": 12, "percent_of_heat": 2.2}, {"branch": 3, "at": "q = (1/9, 1/5, −1/9)", "equivalent_wavevectors": 4, "frequency_cm-1": 75, "speed_km_per_s": 6.2, "lifetime_ps": 8.3, "percent_of_heat": 1.9}], "heat_capacity_weighted_anharmonic_linewidth_percent_of_frequency": 3.5, "cubic_forces_at_classical_thermal_displacements_percent_of_harmonic": 23, "four_phonon_percent_of_heat_carrying_phonons_scattering": 9, "tunnelling_percent_of_conductivity": 10}, "ground_state": {"method": "r²SCAN+U", "program": "dft", "energy_above_hull_meV_per_atom": 55, "magnetic_order": "ferrimagnetic", "kind_of_order_is_decided_in_this_method": false}, "notes_on_the_results": {"notes": ["The forces are those of the ferrimagnetic state that was calculated, at 0 K. Its spins or orbitals then have less symmetry than the crystal, so the fit averages the force constants over their domains, and misses the harmonic forces by 2.6%. Heat that the spins carry is left out, and so is their scattering of phonons. That scattering would lower the lattice's part, above all where the spins are disordered. In our test at 300 K, MnF₂, MnO and MnTe, and NiO and Fe₂O₃ with a U, came out at 0.7 to 1.4 times their measured conductivities, but Cr₂O₃ at 3.4 times.", "The conductivity would be 9% higher without four-phonon scattering, and unchanged in the relaxation-time approximation.", "Our own correction for the longest sound waves, which phono3py's mesh samples poorly, gives 12% of the conductivity.", "Tunnelling isn't calculated again for the mean values without four-phonon scattering, with one isotope of each element and in grains, but is held at 0.56 W/(m K).", "By the fitted force constants, the lowest optical mode at Γ is 178 cm⁻¹, with 97% of its kinetic energy on Ni (43% on Ni1 and 31% on Ni3); and the lowest mode of the waves that double the cell, at q = (0, 0, 1/2), is 107 cm⁻¹, moving the atoms mostly along b, with 70% of its kinetic energy on Ni (48% on Ni2 and 21% on Ni1) and 30% on O (19% on O2 and 11% on O1).", "A separate calculation of its harmonic spectrum, by frozen waves, found no imaginary mode at its own wavevectors.", "The remaining notes are on the crystal's structure and ground state.", "The magnetic order is undecided, since most of the net moment is that of Ni spins, alone or in chains or layers, on which the other spins' couplings largely cancel, and no order was obtained that differs only in that these alternate."]}, "run_times": {"this_property": ["Drawing of randomly displaced supercells: 2 s on 4 vCPUs (Intel Xeon).", "r²SCAN+U single point, 132 runs (spin-polarised): from 35 s (33 atoms, 45 k-points) to 6.0 min (55 atoms, 50 k-points) on 16 vCPUs, summing to 3.7 h.", "PBEsol+U single point, 5 runs (11 atoms, spin-polarised): from 11 s (60 k-points, light settings) to 37 s (360 k-points) on 4 vCPUs (AMD EPYC), summing to 91 s.", "PBEsol+U single point (11 atoms, 8×8×8 k-mesh, spin-polarised): 19 s on 16 vCPUs (AMD EPYC).", "PBEsol+U search for the lowest filling of the orbitals, 2 runs (11 atoms, 3×3×3 k-mesh, spin-polarised, light settings): 9 to 11 s each on 4 vCPUs (AMD EPYC).", "PBEsol+U relaxation (11 atoms, 192 k-points, spin-polarised, 7 steps): 20 s on 16 vCPUs (AMD EPYC).", "PBEsol+U single point with band energies, 2 runs (11 atoms, 360 k-points, spin-polarised): 14 s (bands at 50 k-points) and 30 s (bands at 369 k-points) on 16 vCPUs (AMD EPYC).", "PBEsol+U single point with band energies (11 atoms, 360 k-points, bands at 10 k-points, spin-polarised): 31 s on 4 vCPUs (AMD EPYC).", "PBEsol+U DFPT permittivity and Born charges with their ground state (11 atoms, 360 k-points, 1,440-point k-mesh for the field's response in a reduced basis, spin-polarised): 31 min on 32 vCPUs (AMD EPYC).", "phono3py and FourPhonon, phonon Boltzmann transport with three-phonon scattering and randomly sampled four-phonon processes, after a fit of force constants to given forces (11 atoms, 810 three-phonon q-points): 5.8 min on 16 vCPUs (AMD EPYC).", "Together these used 77 vCPU-hours."]}}